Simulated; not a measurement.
{"material": "amorphous Si₆₈Li₃₂ oxide", "family": "silicate glasses and oxynitrides", "design": {"base": "Si", "second": "Li", "second_percent": 32, "third": null, "third_percent": 0, "fourth": null, "fourth_percent": 0, "nitrogen": 0}, "nominal_atomic_percent": {"Li": 12.7, "O": 60.32, "Si": 26.98}, "method": "One cell of this glass, which learned potentials quenched from the melt and DFT then relaxed. One cell's values scatter about the glass's. Springs kept the hot anions from pairing. So fast a quench leaves more disorder than a real glass has, and the composition may really crystallise or unmix. VASP then calculated the cells in r²SCAN+rVV10 at one k-point, without spin. A cell counts as relaxed if no force is over 0.15 eV/Å. A learned potential proposes how the ions follow a strain or a field, and directions in which it slides are pinned. That can leave one cell's modulus a fifth too high. The moduli are Voigt's averages, an upper bound. Neighbours are counted within 1.32 times the cation's usual distance to its three nearest anions, and their means are over the cations. The mean bond length averages each kind of bond's median. The formation energy is from the elements' crystals and molecules, whose runs had their own cutoff and k-meshes, with no correction. The electrons' responses are plain r²SCAN's. The spectrum is of independent electrons on a finer mesh, with the empty bands raised by HSE06's shift. Tauc's line is fitted where α is 30,000 to 200,000 per cm, and no gap is given where it ends well below the cells' lowest transitions. The index is at 633 nm, from ε∞ in a finite field, with that spectrum's dispersion.", "check_against_measurements": {"summary": "Against measurements on dense films and bulk glasses of oxides and oxynitrides, this method's mean error, and its root-mean-square error in a change, were: density 1% low and 5% (45 cases); Young's modulus 18% low and 21% (29 cases); index 1% high and 3% (34 cases); dielectric constant κ 3% low and 37% (76 cases); Tauc gap 13% low and 23% (31 cases, and 1 with no value). Over amorphous materials of all sorts, they were 1% high and 2% for 50 bond lengths, and 1% high and 13% for 53 coordination numbers. No formation energy or thermal conductivity was compared.", "properties": {"density": {"bar": "met", "least_change_taken_as_resolved": "12%"}, "Young's modulus": {"bar": "missed, with an error in a change of 21% (23% among films), against a bar of 11% and 64% for predicting no change", "least_change_taken_as_resolved": "26%"}, "refractive index": {"bar": "missed, with an error in a change of 4.1% among films, against a bar of 3.5% and 19% for predicting no change", "least_change_taken_as_resolved": "7%"}, "dielectric constant κ": {"bar": "missed, with an error in a change of 37% (45% among films), against a bar of 15% and 90% for predicting no change", "least_change_taken_as_resolved": "57%"}, "Tauc gap": {"bar": "missed, with an error in a change of 23%, against a bar of 9% and 39% for predicting no change", "least_change_taken_as_resolved": "26%"}, "mean bond length": {"bar": "missed, with an error in a change of 2.7% among films, against a bar of 2% and 22% for predicting no change", "least_change_taken_as_resolved": "4%"}, "mean coordination number": {"bar": "missed, with an error in a change of 13% (15% among films), against a bar of 10% and 69% for predicting no change", "least_change_taken_as_resolved": "17%"}}}, "atoms_in_the_cell": {"Li": 12, "O": 60, "Si": 27}, "density_g_per_cm3": 2.283, "youngs_modulus_gpa": 57.79, "mean_coordination": 3.949, "mean_bond_length_angstrom": 1.735, "formation_energy_ev_per_atom": -2.867, "static_dielectric_constant": 5.192, "refractive_index": 1.501, "tauc_gap_ev": 7.008, "bulk_modulus_gpa": 34.529, "shear_modulus_gpa": 23.664, "electronic_dielectric_constant": 2.227, "hse06_gap_between_levels_at_gamma_ev": 5.412, "failures": [], "structure_from_the_learned_potential": {"cubic_cell_side_angstrom": 10.952, "positions_angstrom": {"Li": [[2.444, 7.584, 5.235], [6.623, 4.389, 8.414], [6.638, 9.851, 7.964], [3.18, 6.247, 10.338], [2.181, 1.891, 4.239], [4.169, 0.326, 5.23], [3.907, 10.08, 7.459], [1.724, 8.464, 10.835], [4.972, 5.508, 6.103], [2.361, 1.211, 7.096], [5.987, 9.994, 3.022], [3.071, 7.265, 7.585]], "O": [[4.447, 5.118, 2.829], [10.718, 3.851, 8.827], [8.778, 10.367, 10.838], [6.341, 2.78, 7.42], [1.216, 5.216, 2.881], [8.878, 5.599, 9.639], [2.905, 7.86, 9.302], [5.507, 7.422, 2.098], [10.851, 5.844, 5.144], [2.343, 0.163, 5.639], [0.838, 9.099, 4.558], [8.929, 0.696, 4.193], [1.753, 3.813, 4.995], [4.16, 3.681, 6.363], [7.712, 1.75, 0.436], [3.949, 1.847, 4.057], [5.134, 6.961, 4.672], [7.325, 0.852, 6.362], [8.442, 5.43, 4.162], [3.797, 3.921, 0.458], [8.102, 3.244, 8.866], [4.185, 1.109, 7.261], [6.465, 1.048, 3.751], [3.84, 9.574, 0.149], [1.917, 3.442, 7.487], [9.941, 1.497, 1.848], [10.033, 9.881, 2.686], [9.809, 8.052, 10.136], [4.368, 3.218, 8.955], [6.041, 5.175, 0.789], [7.886, 2.972, 4.909], [2.953, 7.189, 3.272], [0.77, 1.325, 8.242], [7.572, 7.242, 0.316], [6.198, 10.634, 0.12], [1.952, 2.825, 10.013], [2.76, 5.865, 6.374], [10.021, 10.229, 8.638], [10.32, 3.598, 3.959], [10.764, 10.786, 6.255], [9.445, 7.875, 4.235], [9.32, 1.648, 7.515], [4.023, 1.3, 10.725], [8.637, 6.721, 6.459], [5.051, 9.435, 8.758], [6.258, 5.838, 7.369], [7.67, 7.73, 8.658], [0.564, 9.896, 10.87], [3.754, 8.454, 6.363], [7.302, 0.692, 8.945], [2.192, 6.662, 0.773], [5.056, 7.265, 10.461], [6.499, 8.336, 6.446], [4.705, 0.275, 2.076], [8.262, 3.475, 2.359], [0.566, 0.697, 3.857], [5.201, 9.693, 4.574], [9.611, 3.501, 0.133], [0.45, 7.631, 2.459], [5.504, 2.828, 2.073]], "Si": [[7.542, 0.383, 10.533], [7.616, 1.352, 4.865], [9.328, 6.483, 5.039], [4.743, 2.568, 7.463], [10.657, 8.613, 3.458], [1.024, 2.88, 8.699], [0.569, 4.649, 4.237], [10.141, 9.673, 10.195], [9.3, 4.037, 9.589], [6.068, 6.809, 0.673], [5.084, 1.578, 3.031], [7.217, 7.081, 7.221], [7.694, 1.841, 7.8], [1.72, 6.645, 2.249], [8.511, 7.157, 9.928], [2.634, 4.3, 6.312], [10.407, 0.485, 7.679], [4.517, 6.704, 3.196], [5.117, 8.445, 5.527], [4.956, 4.236, 1.559], [8.708, 3.868, 3.852], [8.886, 2.543, 1.196], [3.548, 2.771, 10.284], [4.644, 10.934, 0.476], [4.244, 8.582, 9.802], [0.951, 10.635, 5.125], [10.082, 0.494, 3.091]]}}, "structure_relaxed_by_dft": {"cubic_cell_side_angstrom": 10.943, "positions_angstrom": {"Li": [[2.427, 7.587, 5.215], [6.61, 4.387, 8.426], [6.639, 9.882, 7.906], [3.183, 6.249, 10.3], [2.162, 1.892, 4.221], [4.169, 0.314, 5.227], [3.877, 10.084, 7.458], [1.735, 8.459, 10.826], [4.983, 5.501, 6.087], [2.359, 1.213, 7.089], [6.009, 10.002, 3.006], [3.031, 7.278, 7.566]], "O": [[4.445, 5.116, 2.827], [10.705, 3.847, 8.82], [8.775, 10.353, 10.837], [6.345, 2.774, 7.402], [1.212, 5.204, 2.874], [8.867, 5.601, 9.631], [2.899, 7.868, 9.287], [5.492, 7.421, 2.088], [10.841, 5.843, 5.135], [2.342, 0.143, 5.639], [0.829, 9.077, 4.542], [8.913, 0.677, 4.19], [1.748, 3.802, 4.988], [4.161, 3.682, 6.354], [7.696, 1.745, 0.445], [3.943, 1.857, 4.064], [5.133, 6.956, 4.667], [7.312, 0.82, 6.371], [8.419, 5.421, 4.178], [3.801, 3.9, 0.465], [8.097, 3.233, 8.868], [4.186, 1.108, 7.252], [6.457, 1.038, 3.753], [3.839, 9.554, 0.159], [1.922, 3.444, 7.479], [9.926, 1.505, 1.855], [10.024, 9.872, 2.665], [9.822, 8.047, 10.137], [4.375, 3.22, 8.945], [6.04, 5.172, 0.784], [7.877, 2.953, 4.926], [2.94, 7.186, 3.268], [0.766, 1.329, 8.223], [7.575, 7.248, 0.328], [6.198, 10.609, 0.149], [1.957, 2.818, 9.999], [2.755, 5.869, 6.349], [10.017, 10.224, 8.642], [10.302, 3.588, 3.963], [10.752, 10.756, 6.252], [9.423, 7.862, 4.212], [9.308, 1.643, 7.497], [4.028, 1.287, 10.703], [8.642, 6.731, 6.465], [5.051, 9.449, 8.751], [6.263, 5.837, 7.371], [7.673, 7.74, 8.661], [0.582, 9.911, 10.871], [3.752, 8.459, 6.35], [7.294, 0.689, 8.951], [2.211, 6.644, 0.767], [5.058, 7.258, 10.439], [6.497, 8.337, 6.447], [4.692, 0.283, 2.08], [8.235, 3.477, 2.37], [0.56, 0.693, 3.861], [5.219, 9.685, 4.559], [9.597, 3.507, 0.145], [0.44, 7.614, 2.437], [5.515, 2.827, 2.08]], "Si": [[7.533, 0.373, 10.537], [7.605, 1.332, 4.874], [9.316, 6.479, 5.038], [4.747, 2.57, 7.451], [10.637, 8.598, 3.436], [1.023, 2.881, 8.687], [0.563, 4.64, 4.231], [10.147, 9.67, 10.2], [9.289, 4.04, 9.589], [6.066, 6.808, 0.668], [5.08, 1.582, 3.038], [7.221, 7.086, 7.227], [7.686, 1.835, 7.803], [1.716, 6.631, 2.238], [8.513, 7.161, 9.93], [2.634, 4.299, 6.298], [10.397, 0.48, 7.669], [4.508, 6.704, 3.192], [5.12, 8.44, 5.519], [4.96, 4.231, 1.562], [8.688, 3.858, 3.866], [8.865, 2.549, 1.206], [3.554, 2.763, 10.271], [4.639, 10.918, 0.484], [4.245, 8.582, 9.789], [0.947, 10.611, 5.121], [10.07, 0.491, 3.088]]}}, "run_times": ["melt and quench on the learned potential PET-MAD-S 1.6 (with VASP's single points, to correct its pressure), 5 runs (96 to 102 atoms): 5,143 to 7,327 s each on 4 vCPUs (AMD EPYC).", "r²SCAN+rVV10 relaxation in VASP, 6 runs (96 to 102 atoms): 245 to 696 s each on 16 vCPUs (AMD EPYC, Intel Xeon).", "r²SCAN response to a field in VASP, 4 runs (96 to 102 atoms): 446 to 2,054 s each on 16 vCPUs (AMD EPYC, Intel Xeon).", "r²SCAN response to a field in VASP (again, by damped steps, as the Born charges had missed their sum rule), 2 runs (99 to 102 atoms): 1,324 to 2,171 s each on 16 vCPUs (AMD EPYC).", "r²SCAN+rVV10 force constants in VASP, 4 runs (96 to 102 atoms): 431 to 564 s each on 16 vCPUs (AMD EPYC).", "r²SCAN+rVV10 elastic constants in VASP, 6 runs (96 to 102 atoms): 497 to 1,005 s each on 16 vCPUs (AMD EPYC, Intel Xeon).", "HSE06 levels in VASP, 4 runs (96 to 102 atoms): 65 to 155 s each on 16 vCPUs (AMD EPYC, Intel Xeon).", "r²SCAN optical spectrum in VASP, 4 runs (96 to 102 atoms): 316 to 636 s each on 16 vCPUs (AMD EPYC, Intel Xeon).", "melt and quench on the learned potential PET-MAD-S 1.6 (96 atoms): 3,851 s on 4 vCPUs (Intel Xeon)."]}